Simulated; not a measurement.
{"formula": "Nb15Ru", "space_group": "Pm-3m", "property": "Mössbauer parameters", "of": {"nucleus": "99Ru"}, "method": {"name": "r²SCAN", "program": "dft", "known_error": "In our tests its isomer shifts missed 11 measured ones by 0.06 mm/s on average, of a range of 1.9."}, "notes": ["The parameters are for atoms at rest. Velocities are for the γ ray of 89.4 keV.", "The isomer shift is against Ru metal, from the density at the nucleus by a straight line that is fitted to the measured shifts of 11 sites. Four of those are complex ions, which we calculated in salts of our own choice."], "values": {"sites": {"Ru": {"isomer_shift_mm_per_s": 0.04, "quadrupole_coupling_mm_per_s": 0}}}, "structure": {"cell": {"a": 6.563}, "sites": [["Nb", "1a", 0, 0, 0], ["Nb", "3c", 0, 0.5, 0.5], ["Nb", "3d", 0.5, 0, 0], ["Nb", "8g", 0.2534, 0.2534, 0.2534], ["Ru", "1b", 0.5, 0.5, 0.5]], "relaxed_in": "r²SCAN", "starting_structure": "a guess, made by putting other elements into another crystal's structure, and relaxing or resizing it with learned potentials"}, "ground_state": {"method": "r²SCAN", "program": "dft", "energy_above_hull_meV_per_atom": 3, "magnetic_order": "none"}, "notes_on_the_results": {"notes": ["By Löwdin's projections, Ru's d orbitals hold 7.24 electrons. These counts move charge from anions to cations, so they compare only between sites with like neighbours, and to about 0.03 electron."]}, "run_times": {"this_property": ["r²SCAN single point with electric field gradients, 2 runs (16 atoms): 15 s (500 k-points) and 22 s (686 k-points) on 4 vCPUs (AMD EPYC).", "r²SCAN single point (16 atoms, 686 k-points): 36 s on 4 vCPUs (AMD EPYC).", "Together these used 4.9 vCPU-minutes."]}}